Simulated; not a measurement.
{"film": "Rh", "face": "Rh(111)", "precursor": "Rh(cod)Cp", "co_reactants": ["CH3CH(CH3)OH"], "abbreviations": {"cod": "1,5-cyclooctadiene, C8H12", "CpH": "cyclopentadiene, C5H6", "Cp": "cyclopentadienyl, C5H5"}, "about": "A calculated cycle of thermal atomic layer deposition (ALD), in growth on one face of the film itself, so it says nothing of nucleation on another material. Its values are calculated, and use a measurement only where they say so. The precursor and the process may never have been tried, and volatility wasn't calculated. * marks an adsorbed species, (g) a gas and (s) a solid. Formulas show which atoms are joined, and no multiple bonds.", "caveat": "In rev-vdW-DF2's tests of this slab with Cl, CO and an adatom, a finer k-mesh than the energies' moved an energy of adsorption by up to 0.01 eV (0.6%), a wider cell (where the site was the same) by 0.04 eV (2.1%), and more held layers by 0.06 eV (3.0%), where the percentages are of those energies' mean size. The clean slab has no moment in rev-vdW-DF2, but r²SCAN+rVV10 has a magnetic state that is 3 meV an atom lower, which isn't used.", "series": ["Thermal ALD on Rh(111) with CH3CH(CH3)OH, in which the metal's precursor changes", "Thermal ALD on Rh(111) from Rh(cod)Cp, in which the co-reactant changes", "Thermal ALD from Rh(cod)Cp and CH3CH(CH3)OH, in which the film or its face changes"], "conditions": "Rh(cod)Cp at 10 Pa for 2 s, then CH3CH(CH3)OH at 100 Pa for 10 s, each followed by 5 s in vacuum.", "method": {"slab": "The slab was cut from the crystal at rev-vdW-DF2's lattice (a = 3.811 Å), and is 6.6 Å thick, with its lowest 50% of atoms held.", "dft": "Plane-wave PAW DFT in our DFT code. Each adsorbed fragment and each step was calculated alone on a slab about 11 to 14 Å wide. Learned potentials proposed poses and paths, and rev-vdW-DF2 gave the structures and the adsorbates' harmonic vibrations. r²SCAN+rVV10, optB88-vdW and RPBE are single points on those. optB88-vdW is close kin to rev-vdW-DF2, so their agreement shows little. RPBE has no dispersion, and can leave a molecule unbound on those structures, which acts as a false barrier to its landing, so its kinetics means little for bulky precursors.", "network": "The steps were listed by rule: the loss of each ligand, the scissions of small fragments, chosen transfers of H and of ligands, and the ways to volatile products. A step outside that list may be faster. A metal complex or silane that any of our cycles doses is taken only in the pose in which it lands, even where a step makes it on the face. Some have a form that is lower by 0.2 to about 2 eV, so such a step can be far too slow. A larger ligand breaks down only by the one or two routes that a rough search with the learned potential PET-MAD found easiest, and takes H in one order. That choice matters: for one Ru precursor, adding other cycles' carbon fragments cut the growth 7 to 600 times, and the precursor's own deposition thousands of times.", "rates": "Harmonic transition-state theory, on the adsorbates' own modes less a saddle's lowest, with those under 50 cm⁻¹ raised to that, and ideal gases with their full entropy. There's no tunnelling, and equivalent paths count once. Diffusion and a molecule's landing in its adsorbed state are assumed to have no barrier. An atom joins or leaves a solid, with no barrier, as a bare adatom. On a flat face a lone one usually lies well above the solid, so the last ligand may leave more easily at a real step or island. A metal atom can also do so with one of the face's O, as at a kink, and in a further run with one halogen. Either can give etching, which may or may not be real. Where DFT's layers of a compound film's own elements, or of Al or Zn, gather into islands, atoms also pass straight between those and the solids, which can speed etching as well as growth, though a step's values are a lone adatom's. Other atoms first have to leave theirs.", "simulation": "Our own mean-field rate equations, with 15 sites a nm² and nothing fitted to measurements, ran from the clean face for up to 100 cycles. Residues can go on building up for thousands, so even a growth that isn't marked as still changing may later fall, or stop. By-products never return, one with a metal, Si or B but no C or H leaves no faster than its vapour pressure in that functional allows (where it isn't also a reactant, and the calculated solids and 100 Pa of O2 can make it up; RPBE's is often many powers of ten above the others', and can give false etching), and the face keeps its structure. In a cycle, residues stay on top and block the face, and a solid that their chemical potentials favour is only noted. The precursor was also run by itself, on the steps that all its cycles on this face share, and once more with its metal's carbides, nitrides, oxides and phosphides free to grow and one atomic layer of the film within reach. Any carbon of its own can also become graphite, with no barrier, in a third such run, and in no other. In those three its own O, and its N except on a nitride, are crowded as its other fragments are. No other solid has a surface of its own, so the model can miss the growth of an oxide that ends a real window. The cycles ended sooner only where they repeated exactly, or were very slow to integrate. Any others are marked as still changing if their deposit varied by over 5% plus 0.005 atoms a nm² in the last 30, unless they swing. A swing's mean can depend on the time steps. Bare foreign adatoms that are under 1e-20 a site name no solid, unless the face also holds islands of them, or bare carbon chains.", "crowding": "A fragment's binding weakens as in DFT's layers of it, or of one with the same two or more atoms other than H, and steeply beyond the densest, which a small cell can make too sharp for a large ligand. Any other, and NH3, is raised by the layer's spreading pressure times its van der Waals footprint, and if it's volatile by at most its binding. Any attraction in DFT's layers is left out, unless single atoms gather into islands. A gas with a calculated vapour pressure counts as volatile above 1e-4 Pa, a sharp switch that can itself start or stop the growth. Only this cycle's own layers lend their curves, so another cycle on this face may crowd the same fragment differently. A molecule that may lie on top of the layer takes almost no room, so one that evaporates slowly can pile up past a layer. A metal complex's saddle is raised as its reactants are, and any other by the mean of its two sides. There are no hydrogen bonds between unlike species, so NH3 and H2O are hindered too much. In 5678 of our rev-vdW-DF2 calculations of a fragment or a saddle in a layer of another, made after this rule was chosen, the mean rise was 0.52 eV, and 0.80 eV by this rule, whose mean error was 0.50 eV (77% of the rises' mean size). 40% of those layers were of O, CO, Cl or F, and 75% on pure metals. A full layer can jam, since a step's products need their whole size in it, which can give a false lack of growth. Growth can be very sensitive to those sizes: making one residue 7% smaller cut one cycle's a hundredfold, and giving fragments that differ only in H their own sizes, in place of one, moved some onsets by over 200 K, in several functionals alike. The model also assumes that H crowds only H, that bare metal atoms crowd only each other, that a co-reactant's own O, N, halogen, Si, B, Al or Zn species crowd only each other (but for O beside a halide or oxide precursor), and that all the rest crowd each other. In DFT's layers those groups do crowd each other. The assumption stands in for a real layer's defects and for reactions on top of it, so the groups' amounts can add up to more than a real face holds. One further run has a single group. Where a layer was calculated in two cells, and its lone fragment binds more strongly in the wider one than in the narrower, that gain counts as part of the crowding here, also for the fragments that take its curve, and so isn't in the printed steps."}, "checks_against_measurements": ["This model missed our pass mark against published processes (70% of each outcome right, and temperatures within 50 K, better than guessing their median and 75% in order). So did an earlier version, whose cases guided its changes. It ran at its own doses, on flat faces, and is fitted to no case, but wasn't built blind to any. Growth counted, self-limited or not, at any temperature that the paper tried, unless one foreign solid stayed favoured. The figures are rev-vdW-DF2's. Its new cases are too few for a pass. Of 6 processes that grew the metal, it grew it in 3, but all of those are just old cases with one more dose. In 6 that grew an oxide or a nitride, it grew no metal, but nothing else either. For 7 precursors, its temperatures of decomposition were a mean 219 K from the published ones (42% of the absolute temperature; +162 K with its sign), or 120 K (23%; +40 K) if their carbon can become graphite, against 85 K for guessing their median. Many of the published ones are only upper bounds, and one is disputed. On the old cases, which are no test of the changes, it grew the metal in 19 of the 24 that did (RPBE in 4, and rev-vdW-DF2 in 2 if every adsorbate crowds every other), and wrongly in 3 of the 11 that didn't. It was off by 78 K (16%; +58 K) in 18 lowest reported temperatures of growth, against 47 K for guessing, and by 267 K (50%; +255 K) in 8 of decomposition, or 126 K (24%; +37 K) with graphite, against 86 K. Temperatures outside 50 to 650 °C count as those ends, and without graphite 9 of the 15 precursors didn't decompose below 650 °C. Most of the processes that grew the metal burn the ligands of Ru, Rh or Ir, and none confirms the model's growth from a chloride, or of a silicide or an aluminide.", "Against the tabulated enthalpies of 26 whole reactions of 12 precursors (halides, carbonyls and RuO₄), for each molecule of precursor, the mean absolute error was 1.57 eV (47% of the mean size) in rev-vdW-DF2, 1.59 (47%) in r²SCAN+rVV10, 1.94 (57%) in optB88-vdW and 1.76 (52%) in RPBE. Every one was too far uphill in every method, so the methods' spread doesn't show this error. VASP repeated three of them in all but RPBE, and was a further 0.05 to 0.36 eV uphill (2% to 13% of the error). In rev-vdW-DF2, 93 differences between them of over 0.3 eV (5.1 on average) were 15% off, and 95% had the right sign. So rev-vdW-DF2 missed our pass mark (0.5 eV and 15%). For 3 that burn two precursors' ligands, the mean absolute error was 5.53 eV (8.9% of the mean size) in rev-vdW-DF2, 4.46 (7.1%) in r²SCAN+rVV10, 5.67 (9.1%) in optB88-vdW and 4.88 (7.8%) in RPBE. So rev-vdW-DF2 missed our pass mark (the same).", "Against 15 barriers of small molecules on Ru, Rh, Ir and NiAl, derived from measurements (three are those of functionals that match molecular beams, one of them RPBE), the mean absolute error was 0.41 eV (46% of the mean size) in rev-vdW-DF2, 0.50 (55%) in r²SCAN+rVV10, 0.35 (39%) in optB88-vdW and 0.16 (18%) in RPBE. On average rev-vdW-DF2 put the 7 from the gas 0.56 eV (77%) too low, the 5 splittings on the surface 0.29 eV (31%) too low and the 3 recombinations 0.28 eV (22%) too high. In rev-vdW-DF2, 29 differences between them of over 0.2 eV (0.87 on average) were 58% off, and 86% had the right sign. So rev-vdW-DF2 missed our pass mark (0.2 eV and 25%, with differences under 50% off and 85% right in sign). RPBE met it. Trends between faces are barely tested. No measured case had a halogen, a precursor or a large ligand, or was on Mo or a silicide.", "Against 9 binding energies of H, O and small molecules on Ru, Rh and Ir, derived from measurements, the mean absolute error was 0.33 eV (29% of the mean size) in rev-vdW-DF2, 0.49 (43%) in r²SCAN+rVV10, 0.33 (29%) in optB88-vdW and 0.29 (25%) in RPBE. In rev-vdW-DF2, all of them were too strong. RPBE's error is mostly that of NH₃ and two alkanes, which it binds too weakly or not at all. In rev-vdW-DF2, 7 differences between them of over 0.2 eV (0.61 on average) were 25% off, and 100% had the right sign. So rev-vdW-DF2 missed our pass mark (0.2 eV and 25%, with differences under 50% off and 85% right in sign). Trends between faces are barely tested. No measured case had a halogen, a precursor or a large ligand, or was on Mo or a compound."], "this_network": {"fragments": 92, "steps": {"with a saddle": 123, "with an estimated top": 3}, "layers": 13}, "how_steps_are_given": "Each functional's list is the reaction energy and the barrier (electronic, in eV), and log10 of the rate constant per second at 200, 300 and 400 °C. All are for the bare face, and count from reactants that lie apart, so crowding changes them. A rate is the constant times each reactant's coverage, and a landing's is for one site at its dose's pressure. The bonds and the prefactor are rev-vdW-DF2's, and the prefactor goes with the electronic barrier at 300 °C. The lists of fastest steps rank only scissions, chosen transfers and desorption, and not additions or most other reverse steps, which may be faster.", "cycle": {"simulation": "rev-vdW-DF2's at 400 °C", "outcome": "no growth of Rh, with solid C favoured", "route": "A closed route for one unit of film, which doesn't run at any useful rate. It's pieced together from the commonest steps in any of that simulation's cycles, with a preference for taking up a co-reactant and for ordinary by-products.", "net": {"reaction": "Rh(cod)Cp(g) + 1/2 CH3CH(CH3)OH(g) → Rh(s) + cod(g) + CpH(g) + 1/2 CH3C(CH3)O(g)", "electronic energy, and free energy at 200, 300 and 400 °C with each gas at 1 bar, in eV": {"rev-vdW-DF2": [0.62, -0.4, -0.6, -0.8], "r²SCAN+rVV10": [0.79, -0.24, -0.44, -0.63], "optB88-vdW": [0.52, -0.51, -0.71, -0.9], "RPBE": [0.25, -0.77, -0.97, -1.17]}, "agreement": "The functionals agree on the sign at 300 °C, where they differ by up to 0.53 eV, or 78% of its mean size.", "by_other_methods": {"about": "Enthalpy at 298 K, partly from measurement. The gases and the solid's free atoms are in each method, in Gaussians, with rev-vdW-DF2's vibrations. The atoms condense by their elements' measured enthalpies of sublimation (CRC Handbook, 2000), and a compound forms from its elements in rev-vdW-DF2. It has no spin–orbit coupling, whose lowering of a heavy atom would put deposition further downhill. No rate or simulation uses it. Against the tabulated enthalpies of 12 reductions of gaseous halides and oxides by H₂, the mean absolute error was 0.46 eV (20% of the mean size) in ωB97M-V, 0.55 (23%) in ωB97M(2) and 0.35 (15%) in CCSD(T). So ωB97M-V missed our pass mark (0.5 eV and 15%). On the 26 reactions by which the slabs' methods were checked, the mean absolute error was 0.72 eV (21% of the mean size) in ωB97M-V, 0.85 (25%) in ωB97M(2) and 0.32 (9.4%) in CCSD(T). On the 3 that burn ligands, the mean absolute error was 1.68 eV (2.7% of the mean size) in ωB97M-V, 1.68 (2.7%) in ωB97M(2) and 0.32 (2.1%) in CCSD(T) (on the 1 that gave a value). No scored case had Rh or Ir.", "enthalpy_at_25_°C_eV": {"CCSD(T)": 0.66, "ωB97M-V": 0.1, "ωB97M(2)": 0.89}}}, "doses": [{"dose": "Rh(cod)Cp", "sum": "Rh(cod)Cp(g) + 1/2 CCHCHC* → Rh(s) + cod(g) + CpH(g) + C2*", "steps": [{"step": "Rh(cod)Cp(g) → Rh(cod)(Cp)*", "rev-vdW-DF2": [-1.54, 0.0, 3.7, 3.6, 3.6], "r²SCAN+rVV10": [-1.93, 0.0, 3.7, 3.6, 3.6], "optB88-vdW": [-1.51, 0.0, 3.7, 3.6, 3.6], "RPBE": [0.18, 0.18, -3.3, -2.9, -2.5]}, {"step": "Rh(cod)(Cp)* → Rh(cod)* + (Cp)*", "note": "Its top isn't a converged saddle, but is held where a learned potential's was.", "rev-vdW-DF2": [-2.05, 7.8, 8.6, 9.2], "r²SCAN+rVV10": [-2.19, 0.5, 7.6, 8.4, 9.0], "optB88-vdW": [-2.1, 0.4, 8.7, 9.3, 9.8], "RPBE": [-1.43, 0.6, 6.5, 7.5, 8.2], "log10_prefactor": 12.8}, {"step": "Rh(cod)* → Rh* + cod*", "note": "Its top is the highest of several saddles.", "rev-vdW-DF2": [0.93, 1.46, -2.6, 0.0, 1.8], "r²SCAN+rVV10": [0.78, 1.32, -1.0, 1.3, 2.9], "optB88-vdW": [1.02, 1.5, -3.0, -0.3, 1.5], "RPBE": [1.67, 2.2, -10.4, -6.4, -3.7], "bonds_at_the_saddle": "Rh–C 2.52 Å", "log10_prefactor": 12.9}, {"step": "cod* → cod(g)", "rev-vdW-DF2": [2.06, 2.06, -3.5, 0.4, 3.1], "r²SCAN+rVV10": [2.57, 2.57, -9.0, -4.1, -0.8], "optB88-vdW": [1.95, 1.95, -2.3, 1.3, 3.9], "RPBE": [-0.06, 0.0, 13.0, 13.1, 13.1], "log10_prefactor": 18.5}, {"step": "CCHCHC* → CHCHC* + C*", "times": "1/2", "rev-vdW-DF2": [0.54, 1.53, -2.7, 0.0, 2.0], "r²SCAN+rVV10": [0.39, 1.54, -2.8, 0.0, 1.9], "optB88-vdW": [0.56, 1.56, -3.1, -0.3, 1.7], "RPBE": [0.59, 1.58, -3.3, -0.4, 1.6], "bonds_at_the_saddle": "C–C 2.08 Å", "log10_prefactor": 13.5}, {"step": "CHCHC* → CHC* + CH*", "times": "1/2", "rev-vdW-DF2": [-0.07, 1.14, 2.0, 4.1, 5.5], "r²SCAN+rVV10": [-0.16, 1.19, 1.5, 3.6, 5.1], "optB88-vdW": [0.0, 1.17, 1.7, 3.8, 5.2], "RPBE": [-0.01, 1.18, 1.6, 3.7, 5.2], "bonds_at_the_saddle": "C–C 2.00 Å", "log10_prefactor": 14.1}, {"step": "CHC* → C2* + H*", "times": "1/2", "rev-vdW-DF2": [0.56, 1.32, 0.6, 2.9, 4.5], "r²SCAN+rVV10": [0.49, 1.31, 0.7, 2.9, 4.5], "optB88-vdW": [0.6, 1.36, 0.2, 2.6, 4.2], "RPBE": [0.59, 1.35, 0.3, 2.6, 4.2], "bonds_at_the_saddle": "C–H 1.63 Å", "log10_prefactor": 14.5}, {"step": "CH* → C* + H*", "times": "1/2", "rev-vdW-DF2": [0.28, 1.03, 3.5, 5.2, 6.4], "r²SCAN+rVV10": [0.17, 0.98, 3.9, 5.6, 6.8], "optB88-vdW": [0.35, 1.09, 2.8, 4.6, 5.9], "RPBE": [0.37, 1.1, 2.7, 4.5, 5.9], "bonds_at_the_saddle": "C–H 1.61 Å", "log10_prefactor": 14.2}, {"step": "(Cp)* + H* → CpH*", "rev-vdW-DF2": [0.63, 0.9, 3.4, 5.1, 6.3], "r²SCAN+rVV10": [0.73, 0.96, 2.8, 4.7, 5.9], "optB88-vdW": [0.55, 0.93, 3.2, 4.9, 6.2], "RPBE": [0.53, 0.89, 3.6, 5.3, 6.4], "bonds_at_the_saddle": "C–H 1.48 Å", "log10_prefactor": 13.1}, {"step": "CpH* → CpH(g)", "rev-vdW-DF2": [2.29, 2.29, -6.0, -1.8, 1.1], "r²SCAN+rVV10": [2.66, 2.66, -9.9, -5.1, -1.7], "optB88-vdW": [2.19, 2.19, -4.9, -1.0, 1.8], "RPBE": [0.8, 0.8, 9.9, 11.3, 12.2], "log10_prefactor": 18.3}, {"step": "2 C* → C2*", "times": "1/2", "rev-vdW-DF2": [0.73, 1.74, -5.2, -2.0, 0.2], "r²SCAN+rVV10": [0.9, 1.87, -6.6, -3.1, -0.7], "optB88-vdW": [0.69, 1.71, -4.9, -1.7, 0.5], "RPBE": [0.64, 1.68, -4.6, -1.5, 0.7], "bonds_at_the_saddle": "C–C 2.29 Å", "log10_prefactor": 13.3}, {"step": "Rh* → Rh(s)", "reaction_energy_eV": {"rev-vdW-DF2": -1.55, "r²SCAN+rVV10": -1.62, "optB88-vdW": -1.47, "RPBE": -1.36}}]}, {"dose": "CH3CH(CH3)OH", "sum": "1/2 CH3CH(CH3)OH(g) + C2* → 1/2 CH3C(CH3)O(g) + 1/2 CCHCHC*", "steps": [{"step": "CH3CH(CH3)OH(g) → CH3CH(CH3)OH*", "times": "1/2", "rev-vdW-DF2": [-0.83, 0.0, 5.0, 5.0, 4.9], "r²SCAN+rVV10": [-1.03, 0.0, 5.0, 5.0, 4.9], "optB88-vdW": [-0.9, 0.0, 5.0, 5.0, 4.9], "RPBE": [0.06, 0.06, 0.3, 0.6, 0.8]}, {"step": "CH3CH(CH3)OH* → CH3CH(CH3)O* + H*", "times": "1/2", "rev-vdW-DF2": [-0.29, 0.79, 6.6, 7.7, 8.5], "r²SCAN+rVV10": [-0.42, 0.83, 6.2, 7.4, 8.2], "optB88-vdW": [-0.26, 0.84, 6.2, 7.3, 8.1], "RPBE": [0.01, 0.97, 4.8, 6.2, 7.2], "bonds_at_the_saddle": "O–H 1.54 Å", "log10_prefactor": 14.7}, {"step": "CH3CH(CH3)O* → CH3C(CH3)O* + H*", "times": "1/2", "rev-vdW-DF2": [-0.1, 0.6, 7.9, 8.8, 9.4], "r²SCAN+rVV10": [-0.17, 0.58, 8.1, 8.9, 9.5], "optB88-vdW": [-0.01, 0.69, 7.0, 8.0, 8.7], "RPBE": [0.15, 0.77, 6.2, 7.3, 8.2], "bonds_at_the_saddle": "C–H 1.54 Å", "log10_prefactor": 14.1}, {"step": "CH3C(CH3)O* → CH3C(CH3)O(g)", "times": "1/2", "rev-vdW-DF2": [0.91, 0.91, 9.1, 10.7, 11.8], "r²SCAN+rVV10": [1.21, 1.21, 5.9, 8.1, 9.6], "optB88-vdW": [0.93, 0.93, 8.9, 10.6, 11.7], "RPBE": [-0.37, 0.0, 13.0, 13.1, 13.1], "log10_prefactor": 18.7}, {"step": "C2* + H* → CHC*", "times": "1/2", "rev-vdW-DF2": [-0.56, 0.76, 5.5, 6.9, 7.9], "r²SCAN+rVV10": [-0.49, 0.82, 4.8, 6.4, 7.4], "optB88-vdW": [-0.6, 0.76, 5.5, 6.9, 7.9], "RPBE": [-0.59, 0.76, 5.5, 6.9, 7.9], "bonds_at_the_saddle": "C–H 1.63 Å", "log10_prefactor": 13.6}, {"step": "C2* → 2 C*", "times": "1/2", "rev-vdW-DF2": [-0.73, 1.01, 2.3, 4.2, 5.5], "r²SCAN+rVV10": [-0.9, 0.97, 2.8, 4.5, 5.8], "optB88-vdW": [-0.69, 1.02, 2.2, 4.1, 5.4], "RPBE": [-0.64, 1.04, 2.0, 3.9, 5.2], "bonds_at_the_saddle": "C–C 2.29 Å", "log10_prefactor": 13.0}, {"step": "C* + H* → CH*", "times": "1/2", "rev-vdW-DF2": [-0.28, 0.74, 5.5, 6.9, 7.8], "r²SCAN+rVV10": [-0.17, 0.82, 4.7, 6.2, 7.3], "optB88-vdW": [-0.35, 0.74, 5.5, 6.9, 7.9], "RPBE": [-0.37, 0.73, 5.6, 7.0, 8.0], "bonds_at_the_saddle": "C–H 1.61 Å", "log10_prefactor": 13.4}, {"step": "CHC* + CH* → CHCHC*", "times": "1/2", "rev-vdW-DF2": [0.07, 1.21, 0.1, 2.3, 3.9], "r²SCAN+rVV10": [0.16, 1.35, -1.4, 1.2, 2.9], "optB88-vdW": [0.0, 1.17, 0.5, 2.7, 4.2], "RPBE": [0.01, 1.19, 0.3, 2.5, 4.1], "bonds_at_the_saddle": "C–C 2.00 Å", "log10_prefactor": 13.0}, {"step": "CHCHC* + C* → CCHCHC*", "times": "1/2", "rev-vdW-DF2": [-0.54, 0.99, 2.3, 4.2, 5.5], "r²SCAN+rVV10": [-0.39, 1.15, 0.7, 2.8, 4.3], "optB88-vdW": [-0.56, 1.0, 2.2, 4.1, 5.4], "RPBE": [-0.59, 0.99, 2.4, 4.2, 5.5], "bonds_at_the_saddle": "C–C 2.08 Å", "log10_prefactor": 12.9}]}]}, "competing_reactions": {"fastest_steps_of_each_reactant_and_ligand": {"Rh(cod)(Cp)*": [{"step": "Rh(cod)(Cp)* → Rh(cyclo[CCHCHCHCH])(cod)* + H*", "rev-vdW-DF2": [-1.94, 0.51, 8.7, 9.4, 10.0], "r²SCAN+rVV10": [-2.09, 0.53, 8.5, 9.3, 9.8], "optB88-vdW": [-1.91, 0.46, 9.2, 9.8, 10.3], "RPBE": [-1.05, 0.65, 7.2, 8.2, 8.9], "bonds_at_the_saddle": "C–H 1.43 Å", "log10_prefactor": 13.9}, {"step": "Rh(cod)(Cp)* → Rh(cod)* + (Cp)*", "values": "as above"}, {"step": "Rh(cod)(Cp)* → Rh(cyclo[CH2CH2CHCHCH2CHCHCH])(Cp)* + H*", "rev-vdW-DF2": [-1.56, 0.83, 5.7, 7.0, 8.0], "r²SCAN+rVV10": [-1.82, 0.88, 5.2, 6.6, 7.6], "optB88-vdW": [-1.47, 0.77, 6.3, 7.5, 8.4], "RPBE": [-0.27, 0.9, 5.0, 6.4, 7.5], "bonds_at_the_saddle": "C–H 1.56 Å", "log10_prefactor": 14.3}, {"step": "Rh(cod)(Cp)* → Rh(cod)Cp(g)", "rev-vdW-DF2": [1.54, 1.54, 1.6, 4.4, 6.3], "r²SCAN+rVV10": [1.93, 1.93, -2.5, 1.0, 3.5], "optB88-vdW": [1.51, 1.51, 2.0, 4.8, 6.6], "RPBE": [-0.18, 0.0, 13.0, 13.1, 13.1], "log10_prefactor": 18.0}], "CH3CH(CH3)OH*": [{"step": "CH3CH(CH3)OH* → CH3CH(CH3)OH(g)", "rev-vdW-DF2": [0.83, 0.83, 8.3, 9.7, 10.6], "r²SCAN+rVV10": [1.03, 1.03, 6.1, 7.9, 9.1], "optB88-vdW": [0.9, 0.9, 7.6, 9.1, 10.1], "RPBE": [-0.06, 0.0, 13.0, 13.1, 13.1], "log10_prefactor": 17.0}, {"step": "CH3CH(CH3)OH* → CH3CH(CH3)O* + H*", "values": "as above"}, {"step": "CH3CH(CH3)OH* → CH3CH(CH2)OH* + H*", "rev-vdW-DF2": [0.0, 0.68, 6.4, 7.4, 8.1], "r²SCAN+rVV10": [-0.11, 0.63, 6.9, 7.8, 8.5], "optB88-vdW": [0.08, 0.78, 5.2, 6.4, 7.3], "RPBE": [0.27, 0.92, 3.8, 5.2, 6.3], "bonds_at_the_saddle": "C–H 1.49 Å", "log10_prefactor": 13.3}], "cod*": [{"step": "cod* → cyclo[CH2CH2CHCHCH2CHCHCH]* + H*", "rev-vdW-DF2": [-0.63, 0.23, 11.5, 11.7, 11.9], "r²SCAN+rVV10": [-0.7, 0.22, 11.5, 11.7, 11.9], "optB88-vdW": [-0.54, 0.31, 10.6, 11.0, 11.3], "RPBE": [-0.46, 0.35, 10.1, 10.6, 11.0], "bonds_at_the_saddle": "C–H 1.33 Å", "log10_prefactor": 13.7}, {"step": "cod* → cod(g)", "values": "as above"}], "(Cp)*": [{"step": "(Cp)* → cyclo[CCHCHCHCH]* + H*", "rev-vdW-DF2": [0.69, 1.13, 2.8, 4.7, 6.0], "r²SCAN+rVV10": [0.66, 1.16, 2.6, 4.5, 5.9], "optB88-vdW": [0.74, 1.19, 2.3, 4.2, 5.6], "RPBE": [0.74, 1.19, 2.3, 4.2, 5.6], "bonds_at_the_saddle": "C–H 1.71 Å", "log10_prefactor": 14.7}, {"step": "(Cp)* → CHCHCHCHCH*", "rev-vdW-DF2": [0.36, 1.14, 1.6, 3.6, 5.0], "r²SCAN+rVV10": [0.31, 1.17, 1.3, 3.3, 4.8], "optB88-vdW": [0.44, 1.2, 0.9, 3.0, 4.5], "RPBE": [1.23, 0.6, 2.8, 4.3], "bonds_at_the_saddle": "C–C 1.99 Å", "log10_prefactor": 13.6}]}, "the_precursor_alone": {"about": "One dose and purge of the precursor on the clean face at 400 °C, in rev-vdW-DF2's simulation.", "gases_given_off_less_taken_up_per_nm2": {"H2(g)": 7.0, "Rh(cod)Cp(g)": -1.3}, "left_on_each_nm2": {"CCHCHC*": 4.2, "C*": 0.19}, "one_of_its_routes": "Rh(cod)Cp(g) → Rh(s) + 13/4 CCHCHC* + 21/4 H2(g)", "steps": [{"step": "Rh(cod)Cp(g) → Rh(cod)(Cp)*", "values": "as above"}, {"step": "Rh(cod)(Cp)* → Rh(cyclo[CCHCHCHCH])(cod)* + H*", "values": "as above"}, {"step": "Rh(cyclo[CCHCHCHCH])(cod)* → Rh(cod)* + cyclo[CCHCHCHCH]*", "rev-vdW-DF2": [0.57, 0.72, 5.7, 7.0, 7.9], "r²SCAN+rVV10": [0.56, 0.74, 5.5, 6.8, 7.8], "optB88-vdW": [0.55, 0.67, 6.2, 7.4, 8.3], "RPBE": [0.36, 0.54, 7.6, 8.6, 9.2], "bonds_at_the_saddle": "Rh–C 3.29 Å", "log10_prefactor": 13.3}, {"step": "Rh(cod)* → Rh(cyclo[CH2CH2CHCHCH2CHCHCH])* + H*", "rev-vdW-DF2": [0.12, 0.98, 3.3, 4.9, 6.0], "r²SCAN+rVV10": [0.09, 0.9, 4.1, 5.5, 6.6], "optB88-vdW": [0.18, 1.06, 2.4, 4.2, 5.4], "RPBE": [0.2, 1.36, -0.8, 1.5, 3.2], "bonds_at_the_saddle": "C–H 1.18 Å", "log10_prefactor": 13.5}, {"step": "Rh(cyclo[CH2CH2CHCHCH2CHCHCH])* → Rh* + cyclo[CH2CH2CHCHCH2CHCHCH]*", "note": "Its top is the highest of several saddles.", "rev-vdW-DF2": [0.19, 1.14, 1.4, 3.3, 4.5], "r²SCAN+rVV10": [-0.02, 1.01, 2.8, 4.4, 5.5], "optB88-vdW": [0.3, 1.21, 0.6, 2.6, 4.0], "RPBE": [1.02, 1.96, -7.3, -4.0, -1.6], "bonds_at_the_saddle": "Rh–C 2.02 Å", "log10_prefactor": 13.3}, {"step": "cyclo[CH2CH2CHCHCH2CHCHCH]* → cyclo[CH2CHCHCHCH2CHCHCH]* + H*", "rev-vdW-DF2": [-0.43, 0.4, 9.9, 10.5, 10.9], "r²SCAN+rVV10": [-0.5, 0.38, 10.1, 10.6, 11.0], "optB88-vdW": [-0.34, 0.5, 8.9, 9.6, 10.2], "RPBE": [-0.25, 0.55, 8.4, 9.2, 9.8], "bonds_at_the_saddle": "C–H 1.48 Å", "log10_prefactor": 14.0}, {"step": "cyclo[CH2CHCHCHCH2CHCHCH]* → cyclo[CCHCH2CHCHCHCH2CH]* + H*", "rev-vdW-DF2": [0.06, 0.55, 8.6, 9.4, 10.0], "r²SCAN+rVV10": [0.03, 0.55, 8.5, 9.3, 9.9], "optB88-vdW": [0.13, 0.62, 7.8, 8.7, 9.4], "RPBE": [0.11, 0.61, 7.9, 8.8, 9.5], "bonds_at_the_saddle": "C–H 1.62 Å", "log10_prefactor": 14.2}, {"step": "cyclo[CCHCH2CHCHCHCH2CH]* → cyclo[CCCH2CHCHCHCH2CH]* + H*", "rev-vdW-DF2": [-0.12, 0.45, 9.4, 10.1, 10.5], "r²SCAN+rVV10": [-0.14, 0.46, 9.3, 10.0, 10.4], "optB88-vdW": [-0.06, 0.51, 8.8, 9.5, 10.1], "RPBE": [-0.08, 0.5, 8.9, 9.6, 10.1], "bonds_at_the_saddle": "C–H 1.57 Å", "log10_prefactor": 14.0}, {"step": "cyclo[CCCH2CHCHCHCH2CH]* → cyclo[CCCH2CHCHCCH2CH]* + H*", "rev-vdW-DF2": [-0.08, 0.58, 8.2, 9.0, 9.6], "r²SCAN+rVV10": [-0.11, 0.59, 8.0, 8.9, 9.5], "optB88-vdW": [0.08, 0.73, 6.6, 7.7, 8.5], "RPBE": [0.13, 0.79, 6.0, 7.2, 8.1], "bonds_at_the_saddle": "C–H 1.52 Å", "log10_prefactor": 14.1}, {"step": "cyclo[CCCH2CHCHCCH2CH]* → cyclo[CCCH2CHCHCCHCH]* + H*", "rev-vdW-DF2": [-0.29, 0.53, 9.0, 9.7, 10.3], "r²SCAN+rVV10": [-0.36, 0.49, 9.4, 10.1, 10.6], "optB88-vdW": [-0.18, 0.66, 7.6, 8.6, 9.3], "RPBE": [-0.19, 0.64, 7.9, 8.8, 9.5], "bonds_at_the_saddle": "C–H 1.49 Å", "log10_prefactor": 14.4}, {"step": "cyclo[CCCH2CHCHCCHCH]* → cyclo[CCCHCHCCHCHCH]* + H*", "rev-vdW-DF2": [-0.32, 0.69, 7.0, 8.1, 8.8], "r²SCAN+rVV10": [-0.42, 0.64, 7.4, 8.4, 9.2], "optB88-vdW": [-0.28, 0.76, 6.1, 7.4, 8.3], "RPBE": [-0.28, 0.75, 6.2, 7.5, 8.3], "bonds_at_the_saddle": "C–H 1.48 Å", "log10_prefactor": 14.1}, {"step": "cyclo[CCCHCHCCHCHCH]* → CCHCHCHCCHCHC*", "rev-vdW-DF2": [-0.56, 0.98, 3.1, 4.8, 6.1], "r²SCAN+rVV10": [-0.74, 0.96, 3.2, 4.9, 6.2], "optB88-vdW": [-0.52, 1.02, 2.5, 4.4, 5.7], "RPBE": [-0.53, 1.0, 2.8, 4.6, 5.9], "bonds_at_the_saddle": "C–C 1.95 Å", "log10_prefactor": 13.4}, {"step": "cyclo[CCHCHCHCH]* → CHCHCHCHC*", "rev-vdW-DF2": [-0.57, 0.85, 4.3, 5.8, 6.9], "r²SCAN+rVV10": [-0.67, 0.87, 4.1, 5.6, 6.7], "optB88-vdW": [-0.51, 0.9, 3.8, 5.4, 6.5], "RPBE": [-0.5, 0.89, 3.9, 5.4, 6.6], "bonds_at_the_saddle": "C–C 1.98 Å", "log10_prefactor": 13.3}, {"step": "CHCHCHCHC* → CCHCHCHC* + H*", "rev-vdW-DF2": [-0.23, 0.39, 10.6, 11.1, 11.6], "r²SCAN+rVV10": [-0.3, 0.35, 11.0, 11.5, 11.9], "optB88-vdW": [-0.21, 0.42, 10.2, 10.8, 11.3], "RPBE": [-0.27, 0.37, 10.8, 11.3, 11.7], "bonds_at_the_saddle": "C–H 1.50 Å", "log10_prefactor": 14.5}, {"step": "CCHCHCHC* → CHCHCHC* + C*", "times": "3/4", "rev-vdW-DF2": [0.58, 1.68, -4.7, -1.6, 0.5], "r²SCAN+rVV10": [0.44, 1.68, -4.7, -1.7, 0.5], "optB88-vdW": [0.71, 1.69, -4.8, -1.8, 0.4], "RPBE": [0.76, 1.72, -5.2, -2.0, 0.2], "bonds_at_the_saddle": "C–C 2.31 Å", "log10_prefactor": 13.1}, {"step": "Rh* → Rh(s)", "values": "as above"}, {"step": "CCHCHCHCCHCHC* → CHCHCHC* + CCHCHC*", "times": "5/4", "rev-vdW-DF2": [0.26, 1.37, -0.4, 2.1, 3.9], "r²SCAN+rVV10": [0.2, 1.45, -1.3, 1.3, 3.2], "optB88-vdW": [0.35, 1.34, -0.1, 2.3, 4.1], "RPBE": [0.24, 1.23, 1.1, 3.3, 4.9], "bonds_at_the_saddle": "C–C 1.98 Å", "log10_prefactor": 14.1}, {"step": "CHCHCHC* → CCHCHC* + H*", "times": "2", "rev-vdW-DF2": [-0.25, 0.33, 10.8, 11.2, 11.5], "r²SCAN+rVV10": [-0.31, 0.3, 11.0, 11.4, 11.7], "optB88-vdW": [-0.21, 0.38, 10.2, 10.7, 11.1], "RPBE": [-0.23, 0.36, 10.4, 10.9, 11.3], "bonds_at_the_saddle": "C–H 1.57 Å", "log10_prefactor": 14.1}, {"step": "C* + H* → CH*", "times": "1/2", "values": "as above"}, {"step": "CH* + C* → CHC*", "times": "1/4", "rev-vdW-DF2": [0.45, 1.33, -1.1, 1.3, 3.1], "r²SCAN+rVV10": [0.57, 1.42, -2.1, 0.5, 2.4], "optB88-vdW": [0.45, 1.31, -1.0, 1.5, 3.2], "RPBE": [0.42, 1.3, -0.8, 1.6, 3.3], "bonds_at_the_saddle": "C–C 2.29 Å", "log10_prefactor": 13.0}, {"step": "CHC* + CH* → CHCHC*", "times": "1/4", "values": "as above"}, {"step": "CCHCHCHC* + CHCHC* → CCHCHCHCCHCHC*", "times": "1/4", "rev-vdW-DF2": [-0.22, 1.1, 1.2, 3.2, 4.7], "r²SCAN+rVV10": [-0.16, 1.21, -0.1, 2.2, 3.8], "optB88-vdW": [-0.2, 1.08, 1.4, 3.4, 4.8], "RPBE": [-0.06, 1.16, 0.5, 2.7, 4.2], "bonds_at_the_saddle": "C–C 2.01 Å", "log10_prefactor": 12.9}, {"step": "2 H* → H2*, with no saddle by assumption", "times": "21/4", "note": "Many starts of H2* fell apart as they relaxed on the learned potential PET-MAD, so the simulation lets it split and rejoin with no saddle, beside any path that has one. DFT didn't test that.", "reaction_energy_eV": {"rev-vdW-DF2": 0.57, "r²SCAN+rVV10": 0.62, "optB88-vdW": 0.53, "RPBE": 0.53}}, {"step": "H2* → H2(g)", "times": "21/4", "rev-vdW-DF2": [9.4, 10.2, 10.7], "r²SCAN+rVV10": [0.65, 0.65, 7.4, 8.6, 9.3], "optB88-vdW": [0.39, 0.39, 10.3, 10.9, 11.3], "RPBE": [0.22, 0.22, 12.0, 12.3, 12.6], "log10_prefactor": 14.3}]}, "by_thermodynamics": {"about": "Each reactant's most favourable overall reaction by itself or with the film, whatever its rate, among the calculated solids and this network's gases, by rev-vdW-DF2's free energy at 300 °C.", "Rh(cod)Cp": {"reaction": "Rh(cod)Cp(g) → Rh(s) + 35/4 C(s) + 17/4 CH4(g)", "electronic energy, and free energy at 200, 300 and 400 °C with each gas at 1 bar, in eV": {"rev-vdW-DF2": [-5.31, -7.59, -8.02, -8.43], "r²SCAN+rVV10": [-5.47, -7.75, -8.17, -8.58], "optB88-vdW": [-5.5, -7.78, -8.2, -8.61], "RPBE": [-4.63, -6.91, -7.34, -7.74]}, "agreement": "The functionals agree on the sign at 300 °C, where they differ by up to 0.86 eV, or 11% of its mean size."}, "CH3CH(CH3)OH": {"reaction": "CH3CH(CH3)OH(g) → 1/2 C(s) + 1/2 CO2(g) + 2 CH4(g)", "electronic energy, and free energy at 200, 300 and 400 °C with each gas at 1 bar, in eV": {"rev-vdW-DF2": [-0.65, -1.7, -1.89, -2.07], "r²SCAN+rVV10": [-0.63, -1.68, -1.87, -2.05], "optB88-vdW": [-0.7, -1.75, -1.94, -2.12], "RPBE": [-0.94, -1.99, -2.18, -2.36]}, "agreement": "The functionals agree on the sign at 300 °C, where they differ by up to 0.31 eV, or 16% of its mean size."}}, "decomposition_in_the_gas": {"method": "Single points in Gaussian bases in our DFT code, on PBE0-D3(BJ) structures, for the single steps that a search with the learned potential OrbMol-v2 found likeliest. Saddles have transition-state theory's rates, and bonds that break without one a ceiling, from rejoining at every collision. The rates are for 10 Pa of the vapour in 100 Pa of N2, and are forward ones alone, so less is lost where the products rejoin. Surfaces, chains and routes of several steps aren't counted, and can be far faster. Against 5 measured rates of silanes' and aluminium alkyls' eliminations at high pressure, the rates were off by a mean factor of 18.1 in ωB97M-V, 19.8 in PBE0-D3(BJ) and 86.0 in r²SCAN-D4. As free-energy barriers, in ωB97M-V, 8 differences between them of over 0.2 eV (0.68 on average) were 29% off, and 100% had the right sign. So ωB97M-V missed our pass mark (tenfold, with differences under 50% off and 85% right in sign). No transition metal's rate was checked, nor the slowing at low pressure. These rates aren't in the simulation.", "Rh(cod)Cp": {"fastest_at_400_°C": "Rh(cod)Cp → RhCp + cod", "doubts": ["A cyclic diene can pass its hydrogens to the metal and on to another ligand, or lose them as H2, in several steps, which the total lacks.", "Some of these results are doubtful; see the notes after them."], "log10 of a ceiling on the calculated channels' forward rate per second at 200, 300 and 400 °C": {"ωB97M-V": [-16.3, -9.9, -5.5], "PBE0-D3(BJ)": [-18.6, -11.9, -7.1], "r²SCAN-D4": [-21.1, -14.0, -8.9], "ωB97M(2)": [-23.5, -15.9, -10.6], "CCSD(T)": [-22.4, -15.0, -9.7]}, "notes_on_the_results": {"doubts": ["The fastest channel, Rh(cod)Cp → RhCp + cod, needs a change of spin, so its real rate may be lower by many powers of ten.", "ωB97M-V's energy of Rh(cod)Cp → RhCp + cod is 55 kJ/mol below CCSD(T)'s 396 (both electronic), so the main value is unsure."]}}, "CH3CH(CH3)OH": {"fastest_at_400_°C": "CH3CH(CH3)OH → CH3CHCH2 + H2O", "log10 of the calculated channels' forward rate per second at 200, 300 and 400 °C": {"ωB97M-V": [-16.1, -10.9, -7.3], "PBE0-D3(BJ)": [-15.7, -10.5, -6.9], "r²SCAN-D4": [-14.0, -9.2, -5.6], "ωB97M(2)": [-16.6, -11.3, -7.6], "CCSD(T)": [-16.9, -11.6, -7.8]}}}}, "simulated_growth": {"about": "Simulated every 25 °C. Growth is the metal's atoms a nm² in the last cycle, and counts from 0.15. It's unlimited, as in chemical vapour deposition, if it's over 30 or if a dose of the precursor by itself still deposits over a quarter as much after 200 to 1,900 s of it, on the shared steps, which lack any traps or routes that this cycle's add. That deposit may then still be changing, by tenfold or more. What one reactant deposits otherwise is named at about that share, and etching is a net loss of the metal. Such rates assume an endless supply of gas. Self-limited growth needn't be saturated, since the cycle may clear the residues that stop a reactant by itself. A window is where growth is self-limited, the metal's share of the deposit is within 9 at.% of the film's, the precursor doesn't go on depositing with its residues, and no foreign solid is named. One is named only if it's favoured at the end of every dose (in unlimited growth, of the precursor's), among the elements and the incomplete set of compounds, nearly all binary, that were calculated. The face also has to hold over one atom a nm² of each of its foreign elements, even if only in whole ligands, so a solid may be favoured within a window too. Of several, the one that gains most for each of its atoms is named, though another may be more stable. All four functionals put every checked deposition from a halide, a carbonyl or RuO4 too far uphill, by about half of its enthalpy's mean size, so a lack of growth, or etching, may be false even where they agree.", "doubt": "The precursor's carbon has no sink in the model's main runs, so any that stays shuts the face, and limits the growth by assumption. A lack of deposition by the precursor alone, or a window's upper end, is therefore no sign that it's stable. In the other limit, if its carbon can also become graphite with no barrier, which may be too easy, the precursor alone first goes on depositing at 375 °C in rev-vdW-DF2. Only bare C atoms and chains become graphite, so any other fragments can jam the face, and delay that by over 100 K.", "rev-vdW-DF2": {"outcomes": {"50 to 650 °C": "no growth of Rh, with solid C favoured"}, "°C": [100, 150, 200, 250, 300, 350, 400], "Rh in a cycle": [0, 0, 0, 0, 0, 0, 0], "Rh from the precursor alone, with no sink for its carbon": [0, 0, 0, 0, 0, 0, 0], "Rh from the precursor alone, if its residues can form solids, and its carbon graphite, with no barrier": [0, 0, 0, 0, 0, 0, 1.6], "C left in broken ligands by its first dose": [8.2, 8.2, 9.7, 18, 18, 18, 17], "at_400_°C_where_the_cycles_give_no_growth": {"left_on_each_nm2": {"CCHCHC*": 4.4}, "most_limiting_step": "None was found within a few cycles, but making C2H2* → C2H2(g) ten times faster both ways helps later. Over the last 20 of 200 more cycles the mean growth is 1.4e-05 with that haste, and 1.1e-06 without. No other step was followed so long."}}, "r²SCAN+rVV10": {"outcomes": {"50 to 650 °C": "no growth of Rh, with solid C favoured"}, "°C": [100, 150, 200, 250, 300, 350, 400], "Rh in a cycle": [0, 0, 0, 0, 0, 0, 0], "Rh from the precursor alone, with no sink for its carbon": [0, 0, 0, 0, 0, 0, 0], "Rh from the precursor alone, if its residues can form solids, and its carbon graphite, with no barrier": [0, 0, 0, 0, 0, 0, 0.73], "C left in broken ligands by its first dose": [8.3, 8.7, 10, 18, 18, 18, 18], "at_400_°C_where_the_cycles_give_no_growth": {"left_on_each_nm2": {"CCHCHC*": 4.4}}}, "optB88-vdW": {"outcomes": {"50 to 625 °C": "no growth of Rh, with solid C favoured", "650 °C": "unlimited growth, with solid C favoured"}, "°C": [100, 150, 200, 250, 300, 350, 400], "Rh in a cycle": [0, 0, 0, 0, 0, 0, 0], "Rh from the precursor alone, with no sink for its carbon": [0, 0, 0.023, 0, 0, 0, 0], "Rh from the precursor alone, if its residues can form solids, and its carbon graphite, with no barrier": [0, 0, 0.023, 0, 0, 0.0087, 0.7], "C left in broken ligands by its first dose": [8.4, 8.6, 9.2, 18, 18, 18, 18], "at_400_°C_where_the_cycles_give_no_growth": {"left_on_each_nm2": {"CCHCHC*": 4.3, "CCHCHCHCCHCHC*": 0.13}}}, "RPBE": {"outcomes": {"50 to 650 °C": "no growth of Rh"}, "°C": [100, 150, 200, 250, 300, 350, 400], "Rh in a cycle": [0, 0, 0, 0, 0, 0, 0], "Rh from the precursor alone, with no sink for its carbon": [0, 0, 0, 0, 0, 0, 0], "Rh from the precursor alone, if its residues can form solids, and its carbon graphite, with no barrier": [0, 0, 0, 0, 0, 0, 0], "C left in broken ligands by its first dose": [0, 0, 0, 0, 0, 0, 0], "at_400_°C_where_the_cycles_give_no_growth": {"left_on_each_nm2": {}, "most_limiting_step": "Rh(cod)(Cp)* → Rh(cyclo[CCHCHCHCH])(cod)* + H*, in the dose and purge of Rh(cod)Cp. Its barrier on the bare face is 0.65 eV. Made ten times faster both ways, it raises the growth a few cycles later from 6.8e-06 to 4.7e-05, the most of 44 tried that pile up no residue. Over the last 20 of 200 more cycles the mean growth is 5.3e-05 with that haste, and 6.7e-06 without."}}, "rev-vdW-DF2, if every adsorbate crowds every other": {"50 to 650 °C": "no growth of Rh, with solid C favoured"}}, "one_simulated_cycle": {"about": "Cycle 100 of rev-vdW-DF2's simulation at 400 °C, on each nm². Only the largest amounts are given.", "doses": [{"dose": "Rh(cod)Cp", "gases_given_off_less_taken_up": {}, "left_after_its_purge": {"CCHCHC*": 4.4}}, {"dose": "CH3CH(CH3)OH", "gases_given_off_less_taken_up": {}, "left_after_its_purge": {"CCHCHC*": 4.4}}]}, "simulated_window_up_to_400_°C": {"rev-vdW-DF2": "none", "r²SCAN+rVV10": "none", "optB88-vdW": "none", "RPBE": "none", "agreement": "No functional has one.", "rev-vdW-DF2, if every adsorbate crowds every other": "none"}}